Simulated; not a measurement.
{"formula": "CsTcH2Br8", "space_group": "P-1", "property": "band gap", "method": {"name": "HSE06, without phonons or spin–orbit coupling", "program": "dft", "known_error": "In our one test on a magnet of a 4d or 5d metal HSE06's gap was about 2 eV wider than the measured one, and in 44 magnetic insulators of 3d metals it missed by 0.7 eV on average."}, "notes": ["Whether the gap is direct is judged in the zone of the magnetic cell, which is twice as large as the crystal's primitive cell and folds its bands.", "The remaining notes are on the crystal's structure and ground state.", "r²SCAN+rVV10 can choose the wrong magnetic order, or give one to a crystal that really has none."], "values": {"band_gap_eV": 0.98, "gap_type": "indirect, but nearly direct", "least_direct_gap_eV": 0.99}, "structure": {"cell": {"a": 6.408, "b": 6.605, "c": 9.385, "alpha": 82.4, "beta": 74.78, "gamma": 61.39}, "sites": [["Cs", "1a", 0, 0, 0], ["Tc", "1f", 0.5, 0, 0.5], ["H", "2i", 0.3933, 0.3263, 0.1489], ["Br", "2i", 0.1616, 0.3008, 0.6745], ["Br", "2i", 0.1977, 1.0017, 0.3772], ["Br", "2i", 0.33, 0.333, 0.0064], ["Br", "2i", 0.4646, 0.682, 0.6688]], "relaxed_in": "r²SCAN+rVV10", "starting_structure": "a calculated one from the Alexandria database"}, "ground_state": {"method": "r²SCAN+rVV10", "program": "dft", "energy_above_hull_meV_per_atom": 58, "band_gap_eV": 0.17, "magnetic_order": "antiferromagnetic"}, "run_times": {"this_property": ["HSE06 single point with band energies, 3 runs (24 atoms, 12 k-points, spin-polarised): from 78 s (bands at 7 k-points) to 1.7 min (bands at 4 k-points) on 32 vCPUs (Intel Xeon), summing to 4.5 min.", "PBEsol+U single point, 6 runs (24 atoms, 8 k-points, spin-polarised): 19 to 30 s each on 4 vCPUs (Intel Xeon), summing to 2.2 min.", "PBEsol+U search for the lowest filling of the orbitals (24 atoms, 8 k-points, spin-polarised, light settings): 58 s on 4 vCPUs (Intel Xeon).", "Together these used 2.6 vCPU-hours."]}}